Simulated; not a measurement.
{"formula": "FeSiF6", "space_group": "P-1", "property": "Bader charges", "method": {"name": "r²SCAN+U (U = 2.5 eV on Fe), with Bader's analysis of the density", "program": "our DFT code", "known_error": "In our tests on over 100 crystals, our DFT code's and VASP's mean charges of an element differed by 0.01 e in the median, and by about 0.3 e at most, in perchlorates, where our DFT code's match a calculation with all the electrons."}, "notes": ["A Bader charge is not an oxidation state: in a salt it's usually smaller, and in an alloy it also counts how the atoms share the space.", "Our own script averages the atoms' charges, and gives any maximum of the density on a bond between two like atoms of a non-metal or metalloid to those atoms.", "The remaining notes are on the crystal's structure and ground state.", "In our tests on five chlorides and bromides, the gap in r²SCAN with a U was up to 1.5 eV too narrow. We have tested no fluoride, whose gap may be several eV too narrow.", "r²SCAN+U can choose the wrong magnetic order, or give one to a crystal that really has none."], "caution": "The crystal's structure or ground state is in some doubt; see the notes after the results.", "values": {"mean_charges_e": {"Fe": 1.67, "Si": 3.42, "F": -0.85}, "mean_basin_volumes_Å3": {"Fe": 9.6, "Si": 2.3, "F": 13.3}}, "structure": {"cell": {"a": 4.847, "b": 4.92, "c": 5.199, "alpha": 62.79, "beta": 62.45, "gamma": 60.87}, "sites": [["Fe", "1a", 0, 0, 0], ["Si", "1h", 0.5, 0.5, 0.5], ["F", "2i", 0.1581, 0.3967, 0.7273], ["F", "2i", 0.275, 0.8338, 0.2796], ["F", "2i", 0.4031, 0.7213, 0.7189]], "relaxed_in": "r²SCAN+U (U = 2.5 eV on Fe)", "starting_structure": "a calculated one from the Alexandria database"}, "ground_state": {"method": "r²SCAN+U", "program": "our DFT code", "energy_above_hull_meV_per_atom": 0, "magnetic_order": "antiferromagnetic", "kind_of_order_is_decided_in_this_method": false}, "notes_on_the_results": {"notes": ["The remaining notes are on the crystal's structure and ground state.", "The magnetic order is undecided, since the lowest states are too close to rank with confidence."]}, "run_times": {"this_property": ["Our DFT code, r²SCAN+U single point with Bader charges (16 atoms, 240 k-points, spin-polarised): 25 s on 16 vCPUs (AMD EPYC)."]}}